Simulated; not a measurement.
{"formula": "BeSnN2", "space_group": "Pna2_1", "property": "Pockels effect", "method": {"name": "r²SCAN perturbation theory for χ⁽²⁾, the Raman tensors, the Born charges and the vibrations at Γ, in a clamped cell at 0 K and at low optical frequency", "program": "The DFT code, with our own scripts for combining those by Veithen, Gonze and Ghosez's formula", "known_error": "In our tests on ten bulk crystals with gaps over 1.5 eV in r²SCAN, a main entry was typically 16% from the measured one and 0.6 to 1.3 times it, but three or four times off against films of AlN and GaN, and other entries were rougher."}, "notes": ["r is in Voigt's notation, with x, y and z along a, b and c. Symmetry gives the entries that aren't listed, and all change sign in the inverted crystal.", "Each largest value is over all polarisations of the light and directions of the field. The field's sense, which isn't given, is the one that makes r positive, and its parts' signs follow that.", "A field E changes the refractive index n by −n³rE/2.", "The values leave out spin–orbit coupling.", "The remaining notes are on the crystal's structure and ground state.", "The gap in r²SCAN is typically 20 to 30% too narrow, by our tests."], "structure": {"cell": {"a": 5.502, "b": 6.236, "c": 5.101}, "sites": [["Be", "4a", 0.0747, 0.1244, 0], ["Sn", "4a", 0.1036, 0.6223, 0.0032], ["N", "4a", 0.0527, 0.1014, 0.6532], ["N", "4a", 0.1032, 0.6472, 0.5959]], "relaxed_in": "r²SCAN", "starting_structure": "a guess, made by putting other elements into another crystal's structure, and relaxing or resizing it with learned potentials"}, "values": {"largest_r_pm_per_V": 1.99, "largest_n3r_pm_per_V": 31.0, "largest_n3r_over_the_permittivity_along_the_field_pm_per_V": 2.5, "of_the_largest_r": {"light_polarised": "along c", "field": "along c", "electrons_part_pm_per_V": -0.02, "ions_part_pm_per_V": 2.01, "clamped_permittivity_along_the_field": 12.4, "vibrations_that_give_most": [{"frequency_cm-1": 649, "part_pm_per_V": 0.85, "kinetic_energy": "82% on N and 15% on Be"}, {"frequency_cm-1": 660, "part_pm_per_V": 0.59, "kinetic_energy": "49% on N and 49% on Be"}, {"frequency_cm-1": 590, "part_pm_per_V": 0.32, "kinetic_energy": "74% on N and 25% on Be"}]}, "r_pm_per_V": {"r33": -1.99, "r13": 1.22, "r51": 0.73, "r23": 0.45, "r42": 0.3}, "electrons_parts_pm_per_V": {"r33": 0.02, "r13": 0.18, "r51": 0.17, "r23": -0.33, "r42": -0.31}, "ions_parts_pm_per_V": {"r33": -2.01, "r13": 1.03, "r51": 0.56, "r23": 0.78, "r42": 0.61}, "refractive_indices_for_light_polarised": {"along a": 2.428, "along b": 2.45, "along c": 2.498}}, "ground_state": {"method": "r²SCAN", "program": "dft", "energy_above_hull_meV_per_atom": 57, "magnetic_order": "none"}, "notes_on_the_results": {"notes": ["The electrons' response keeps r²SCAN's own gap, which is about 1.8 eV on its k-mesh, though a mesh can miss the band edges. The cell is clamped, as above its acoustic resonances, so the part that a piezoelectric strain adds is left out.", "The product n³r is largest for about the same light and field as r.", "The ratio of n³r to the clamped permittivity along the field is largest for about the same light and field as r."]}, "run_times": {"this_property": ["r²SCAN DFPT Raman tensors and χ⁽²⁾ with their ground state (16 atoms, 80 k-points, 294-point k-mesh for the density and further k-points of its own for the field's response): 2.5 min on 16 vCPUs (AMD EPYC).", "r²SCAN DFPT Γ-point phonons, permittivity and Born charges with their ground state (16 atoms, 96 k-points, further k-points of its own for the field's response): 50 s on 16 vCPUs (AMD EPYC).", "Together these used 54 vCPU-minutes."]}}